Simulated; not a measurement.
{"formula": "InSb", "space_group": "F-43m", "property": "quasiparticle band gap", "method": {"name": "G₀W₀ from HSE06, without phonons or spin–orbit coupling", "program": "dft", "known_error": "In our tests on six crystals whose gaps in r²SCAN are too narrow to start from, G₀W₀ from HSE06 without spin–orbit coupling was 0.1 to 0.5 eV wider than the measured gap."}, "notes": ["Spin–orbit coupling on In and Sb can narrow the gap by tenths of an eV or more where their p or d states form a band edge, above all a degenerate one.", "The DFT code gives the quasiparticle levels, and our own scripts extrapolate them in plane waves and k-points and interpolate them onto a denser mesh of k-points."], "structure": {"cell": {"a": 6.522}, "sites": [["In", "4a", 0, 0, 0], ["Sb", "4c", 0.25, 0.25, 0.25]], "relaxed_in": "r²SCAN+rVV10", "starting_structure": "a measured one from the Crystallography Open Database"}, "values": {"band_gap_eV": 0.36, "gap_type": "direct", "valence_top_at": "Γ", "conduction_bottom_at": "Γ", "least_direct_gap_eV": 0.36, "numerical_error_eV": 0.06, "quasiparticle_weight_at_valence_top": 0.76, "quasiparticle_weight_at_conduction_bottom": 0.77, "gap_between_the_same_states_in_HSE06_eV": 0.38, "gap_between_the_same_states_with_bare_exchange_eV": 4.8, "band_gap_with_spin_orbit_eV": null}, "measured": ["The measured band gap is 0.236 eV, at 4.2 K, by infrared transmission, on a film, taken here to be of the form with space group F-43m (Dai et al., Applied Physics Letters, 1998).", "A measured gap includes the effects of vibrations and of spin–orbit coupling, which usually narrow it, and an optical one is lower again by the exciton's binding. Where the gap is indirect, a value that isn't said to be direct or indirect may be the lowest direct gap.", "Measured: band gap 0.17 eV (sphalerite, 300 K, direct).", "Measured: band gap 0.17 eV (ZnS type, 298 K).", "Measured: band gap 0.18 eV (cubic, 300 K).", "Measured: band gap 0.17 eV (298 K).", "Measured: band gap 0.18 eV (zincblende, 298 K)."], "ground_state": {"method": "r²SCAN+rVV10", "program": "dft", "energy_above_hull_meV_per_atom": 0, "band_gap_eV": 0.11, "band_gap_with_spin_orbit_eV": 0.0, "magnetic_order": "none"}, "notes_on_the_results": {"notes": ["On 125 k-points, with the screening and the empty bands cut off at 100 eV, G₀W₀'s gap is an unconverged 0.47 eV. Extrapolating the mesh, from 64 and 125 points, changes that by −0.02 eV. Extrapolating the basis, by runs with harder PAW files and cutoffs of up to 600 eV on a coarser mesh, changes it by −0.10 eV. The numerical error is about ±0.06 eV, mostly from the basis.", "The gap with spin–orbit coupling isn't given as a value. The coupling leaves r²SCAN with little or no gap. Adding its shifts all the same would leave 0.24 eV, which may be far out."]}, "run_times": {"this_property": ["G₀W₀@HSE06 quasiparticle energies with their ground state, 3 runs (2 atoms, 171 bands, 100 eV screening cutoff): from 11 s (2×2×2 k-mesh) to 85 s (5×5×5 k-mesh) on 4 vCPUs (Intel Xeon), summing to 2.2 min.", "G₀W₀@HSE06 quasiparticle energies with their ground state, 3 runs (2 atoms, 2×2×2 k-mesh): from 47 s (681 bands, 260 eV screening cutoff) to 11 min (2,335 bands, 600 eV screening cutoff) on 16 vCPUs (Intel Xeon), summing to 14 min.", "r²SCAN+rVV10 single point with band energies, 2 runs (2 atoms, 7×7×7 k-mesh): 4 s (bands at 9 k-points) and 8 s (bands at 1 k-point) on 4 vCPUs (Intel Xeon).", "r²SCAN single point, 2 runs (2 atoms): 2 s (5×5×5 k-mesh) and 2 s (8×8×8 k-mesh) on 4 vCPUs (Intel Xeon).", "r²SCAN single point with band energies, 4 runs (2 atoms, 7×7×7 k-mesh): from 2 s (bands at 2 k-points) to 3 s (bands at 72 k-points) on 4 vCPUs (Intel Xeon), summing to 9 s.", "r²SCAN+SOC single point with band energies (2 atoms, 6×6×6 k-mesh, with a search for the band edges): 9 s on 4 vCPUs (Intel Xeon).", "Together these used 4.0 vCPU-hours."]}}